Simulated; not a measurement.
{"step": "CH3CH* → CH2CH* + H*", "face": "CoAl(110)", "about": "Part of a network of reactions for the thermal atomic layer deposition of CoAl on itself. The slab was cut from the crystal at rev-vdW-DF2's lattice (a = 2.839 Å), and is 6.2 Å thick, with its lowest 50% of atoms held and Al and Co outermost. It's the face that NiAl and RhAl have lowest in rev-vdW-DF2, and its surface energy is 5% above that of CoAl's own lowest, (210), at the middle of the film's range of chemical potentials. In rev-vdW-DF2's tests of this slab with Cl, CO and an adatom, a finer k-mesh than the energies' moved an energy of adsorption by up to 0.02 eV (0.8%), a wider cell (where the site was the same) by 0.006 eV (0.3%), and more held layers by 0.04 eV (1.9%), where the percentages are of those energies' mean size. The clean slab has no moment in rev-vdW-DF2, but r²SCAN+rVV10 has a magnetic state that is 41 meV an atom lower, which isn't used.", "method": "Plane-wave PAW DFT in our DFT code. rev-vdW-DF2 made the structures and vibrations, from starts that learned potentials proposed, and r²SCAN+rVV10, optB88-vdW and RPBE are single points on those structures. optB88-vdW is close kin to rev-vdW-DF2, so their agreement shows little, and RPBE has no dispersion, so it binds large fragments too weakly. A star marks what is adsorbed. Each fragment is alone in its cell on a clean face, where a film that grows is crowded and rough. Energies are electronic, with no zero-point energy unless they say so. The slab is Al32Co32, with its lowest 32 atoms held, in a cell of 0.91 nm² by 22.5 Å, with a dipole correction. Its k-mesh is 2×2 shifted for structures and 3×3 shifted for energies, which are extrapolated from a Gaussian smearing of 0.2 eV. Each energy had a search for lower electronic states. rev-vdW-DF2's also tested for a magnet, and the other methods have spin only where it found one. Wavenumbers are with the slab held still, so by the reduced mass the stretch of a bond to one of its atoms is too low, by up to about half where that atom is much the lighter. Reactants and products are each at their lowest found, and apart, from runs that aren't among those timed here. Atoms count as bonded within 1.22 times the sum of their covalent radii plus 0.1 Å, and hollows of different stacking aren't told apart.", "search": "The learned potential PET-MAD began 18 scans and 40 guesses with the bonds half made, and refined the lowest, which it also tried at 24 other places. Another learned potential climbed from 32 copies of the lowest tops. DFT tried 2 of the lowest paths, and a lower one may exist. Moves between sites and conformers are taken to be faster than the step. One calculator jumped between all these structures, which is the likely cause of any warning on its trajectory's energy.", "known_errors": ["Against 15 barriers of small molecules on Ru, Rh, Ir and NiAl, derived from measurements (three are those of functionals that match molecular beams, one of them RPBE), the mean absolute error was 0.41 eV (46% of the mean size) in rev-vdW-DF2, 0.50 (55%) in r²SCAN+rVV10, 0.35 (39%) in optB88-vdW and 0.16 (18%) in RPBE. On average rev-vdW-DF2 put the 7 from the gas 0.56 eV (77%) too low, the 5 splittings on the surface 0.29 eV (31%) too low and the 3 recombinations 0.28 eV (22%) too high. In rev-vdW-DF2, 29 differences between them of over 0.2 eV (0.87 on average) were 58% off, and 86% had the right sign. So rev-vdW-DF2 missed our pass mark (0.2 eV and 25%, with differences under 50% off and 85% right in sign). RPBE met it. Trends between faces are barely tested. No measured case had a halogen, a precursor or a large ligand, or was on Mo or a silicide.", "A random 162 steps were searched again on PET-MAD alone, about three times as hard and from another seed. In rev-vdW-DF2 its top was over 0.1 eV lower (about 14% of a typical barrier) in 24, and that much higher in 11. Only 10 of the lower ones were converged saddles that lead to the products, and those were at most 0.5 eV lower.", "As a test of the program alone, VASP made r²SCAN+rVV10 single points on the same structures for 1099 steps of smaller fragments without spin. Its barriers differed from our DFT code's by a mean 0.004 eV (0.6% of their mean size), and by at most 0.03."], "outcome": "The top is a saddle that was converged on DFT's forces, with a negative curvature along its mode. DFT relaxations from its two sides gave the structures before and after it. Those could stop at 0.05 eV/Å, so either may be a shelf and no true minimum.", "top_above_the_reactants_eV": {"rev-vdW-DF2": 0.34, "r²SCAN+rVV10": 0.36, "optB88-vdW": 0.36, "RPBE": 0.46, "range": "0.12 eV, 32% of their mean size (0.02 eV without RPBE)"}, "reaction_energy_eV": {"rev-vdW-DF2": -0.47, "r²SCAN+rVV10": -0.5, "optB88-vdW": -0.45, "RPBE": -0.33, "range": "0.17 eV, 39% of their mean size (0.05 eV without RPBE)", "signs": "agree"}, "rates": {"about": "By transition-state theory, at kT/h over the highest in free energy of the top and the two sides, with no tunnelling, diffusion or count of equivalent paths. Where two fragments meet, a constant is per site, and is to be multiplied by both coverages. The adsorbate's atoms vibrate harmonically on a rigid slab, with imaginary modes and those under 50 cm⁻¹ raised to that, which understates the entropy of what is loosely bound.", "°C": [200, 300, 400], "forward": {"rev-vdW-DF2_zero_point_change_to_the_top_eV": -0.05, "rev-vdW-DF2_prefactor_over_the_top_at_300_°C_per_s": "7.4e+11", "log10_rate_constant_per_s": {"rev-vdW-DF2": [8.8, 9.3, 9.7], "r²SCAN+rVV10": [8.6, 9.1, 9.5], "optB88-vdW": [8.5, 9.1, 9.5], "RPBE": [7.5, 8.2, 8.8], "range": [1.3, 1.1, 0.9], "range_without_RPBE": [0.3, 0.2, 0.2]}}, "backward": {"rev-vdW-DF2_zero_point_change_to_the_top_eV": 0.02, "rev-vdW-DF2_prefactor_over_the_top_at_300_°C_per_s": "5.1e+12", "log10_rate_constant_per_s": {"rev-vdW-DF2": [3.8, 5.4, 6.5], "r²SCAN+rVV10": [3.3, 5.0, 6.2], "optB88-vdW": [3.8, 5.4, 6.5], "RPBE": [4.1, 5.6, 6.7], "range": [0.8, 0.6, 0.5], "range_without_RPBE": [0.5, 0.4, 0.3]}}}, "in_rev-vdW-DF2": {"apart": {"CH3CH*": "C to 2 Al and 2 Co; H to 1 Co", "CH2CH*": "C to 1 Al and 2 Co; C to 1 Co", "H*": "H to 2 Co"}, "along_the_path": {"before": {"eV_against_the_top_on_the_structures_mesh": -0.07, "parting_C3–H4_Å": 1.22, "bonded": "C to 1 Al and 2 Co; C to 1 Co; H to 1 Co"}, "top": {"eV_against_the_top_on_the_structures_mesh": 0.0, "parting_C3–H4_Å": 1.5, "bonded": "C to 1 Al and 2 Co; C to 1 Co; H to 1 Co"}, "after": {"eV_against_the_top_on_the_structures_mesh": -0.61, "parting_C3–H4_Å": 2.59, "bonded": "C to 1 Al and 2 Co; C to 1 Co; H to 1 Al and 2 Co"}}, "at_the_top": {"bonds_to_the_slab_Å": {"C1–Co(s)": [1.93, 2.08], "C1–Al(s)": [2.18], "C3–Co(s)": [2.1], "H4–Co(s)": [1.55]}, "own_bonds_Å": {"C1–H2": 1.12, "C1–C3": 1.46, "C3–H5": 1.1, "C3–H6": 1.1}, "bader_charge_e": -0.81, "bader_charges_e": {"C1": -0.62, "H2": -0.03, "C3": -0.11, "H4": -0.12, "H5": 0.04, "H6": 0.03}, "work_function_eV": {"clean": 5.0, "with_it": 4.51}, "d_band_centre_of_the_bonded_atoms_when_clean_eV": -0.72, "largest_move_of_a_slab_atom_Å": 0.24, "wavenumbers_cm-1": "780i 176 230 318 430 475 506 792 909 1021 1089 1135 1238 1437 1767 2690 2945 3006", "structure_Å": "C1 0.00 0.00 1.36; H2 0.74 -0.67 1.87; C3 0.00 1.28 2.06; H4 0.57 2.43 1.28; H5 0.74 1.40 2.86; H6 -0.96 1.73 2.33; Al(s) 1.42 -0.81 -0.08; Co(s) 0.50 1.52 0.03; Co(s) -1.10 -0.63 -0.09"}}, "run_times": ["a search for a fragment's poses with the learned potential PET-MAD (70 atoms): 140 s on 16 vCPUs (AMD EPYC).", "a search for a step's saddles with the learned potential PET-MAD (70 atoms): 712 s on 16 vCPUs (AMD EPYC).", "rev-vdW-DF2 search for a saddle and its ends in our DFT code, with the learned potential PET-MAD choosing the steps (70 atoms): 365 s on 16 vCPUs (AMD EPYC).", "rev-vdW-DF2 relaxation of a slab in our DFT code (64 atoms): 17 s on 16 vCPUs (AMD EPYC).", "rev-vdW-DF2 single point on a slab in our DFT code, with a search for lower electronic states, 3 runs (64 to 70 atoms): 11 to 798 s each on 16 vCPUs (AMD EPYC).", "r²SCAN+rVV10 single point on a slab in our DFT code, with a search for lower electronic states, 2 runs (64 to 70 atoms): 62 to 122 s each on 16 vCPUs (AMD EPYC).", "optB88-vdW single point on a slab in our DFT code, with a search for lower electronic states, 2 runs (64 to 70 atoms): 23 to 44 s each on 16 vCPUs (AMD EPYC).", "RPBE single point on a slab in our DFT code, with a search for lower electronic states, 2 runs (64 to 70 atoms): 15 to 30 s each on 16 vCPUs (AMD EPYC).", "searches for saddles and their ends with a learned potential, and not DFT (70 atoms): 14 s on one shared H100.", "rev-vdW-DF2 force constants of an adsorbate by finite differences in our DFT code (70 atoms): 387 s on 16 vCPUs (AMD EPYC)."]}